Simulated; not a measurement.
{"formula": "Pd3Pt6Ag", "space_group": "P-3m1", "property": "Bader charges", "method": {"name": "r²SCAN, with Bader's analysis of the density", "program": "our DFT code", "known_error": "In our tests on over 100 crystals, our DFT code's and VASP's mean charges of an element differed by 0.01 e in the median, and by about 0.3 e at most, in perchlorates, where our DFT code's match a calculation with all the electrons."}, "notes": ["Sites are numbered by element in the order of the structure's list, and are given only where an element's atoms differ by 0.05 e or more.", "A Bader charge is not an oxidation state: in a salt it's usually smaller, and in an alloy it also counts how the atoms share the space.", "Our own script averages the atoms' charges, and gives any maximum of the density on a bond between two like atoms of a non-metal or metalloid to those atoms.", "Electrons between the atoms, as in an electride, count as an atom's unless the density has a maximum there.", "The values leave out spin–orbit coupling."], "caution": "The crystal's structure or ground state is in some doubt; see the notes after the results.", "values": {"mean_charges_e": {"Pd": 0.11, "Pt": -0.09, "Ag": 0.22}, "charges_of_unlike_sites_e": {"Pt1": -0.05, "Pt2": -0.17, "Pt3": -0.05}, "mean_basin_volumes_Å3": {"Pd": 14.2, "Pt": 16.0, "Ag": 14.6}}, "structure": {"cell": {"a": 2.767, "c": 23.122}, "sites": [["Pd", "1a", 0, 0, 0], ["Pd", "2c", 0, 0, 0.2962], ["Pt", "2d", "1/3", "2/3", 0.098], ["Pt", "2d", "1/3", "2/3", 0.3962], ["Pt", "2d", "1/3", "2/3", 0.8021], ["Ag", "1b", 0, 0, 0.5]], "relaxed_in": "r²SCAN", "starting_structure": "a calculated one from the Alexandria database"}, "ground_state": {"method": "r²SCAN", "program": "our DFT code", "energy_above_hull_meV_per_atom": 17, "magnetic_order": "ferromagnetic", "kind_of_order_is_decided_in_this_method": false}, "notes_on_the_results": {"notes": ["The remaining notes are on the crystal's structure and ground state.", "The magnetic order is undecided, since the lowest states are too close to rank with confidence. DFT often gives a metal weak moments that the real one lacks, so this one's may not be real.", "The moments vanish in a run with spin–orbit coupling, so the magnetic order that is given may exist only without it."]}, "run_times": {"this_property": ["Our DFT code, r²SCAN single point with Bader charges (10 atoms, 882 k-points, spin-polarised): 61 s on 16 vCPUs (Intel Xeon)."]}}